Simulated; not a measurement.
{"formula": "Y4Te7", "space_group": "P-42m", "property": "band gap", "method": {"name": "HSE06, without phonons or spin–orbit coupling, but for the values that name the coupling", "program": "dft", "known_error": "In our tests HSE06 closed several narrow gaps, of up to 0.3 eV, and an optical one of 0.75 eV. A zero can also be false where the real crystal has a lower symmetry."}, "notes": ["The calculation keeps the crystal's symmetry, so it could miss a gap that needs orbitals or charges to order, or atoms to pair."], "structure": {"cell": {"a": 6.096, "c": 8.865}, "sites": [["Y", "4n", 0.2457, 0.2457, 0.2702], ["Te", "1a", 0, 0, 0], ["Te", "2e", 0.5, 0, 0], ["Te", "4n", 0.2532, 0.2532, 0.6306]], "relaxed_in": "r²SCAN+rVV10", "starting_structure": "a calculated one, made by putting other elements into a structure from the Materials Project or the Crystallography Open Database and relaxing it with the learned potential PET-OMat"}, "values": {"band_gap_eV": 0.0, "band_gap_with_spin_orbit_eV": 0.0}, "ground_state": {"method": "r²SCAN+rVV10", "program": "dft", "energy_above_hull_meV_per_atom": 38, "band_gap_eV": 0.0, "band_gap_with_spin_orbit_eV": 0.0, "magnetic_order": "none"}, "notes_on_the_results": {"notes": ["When HSE06 is made self-consistent with spin–orbit coupling, there is still no gap."]}, "run_times": {"this_property": ["HSE06 single point with band energies (11 atoms, 75 k-points, bands at 6 k-points): 53 s on 16 vCPUs (AMD EPYC).", "r²SCAN+SOC single point with band energies (11 atoms, 96 k-points, with a search for the band edges over many further k-points): 26 s on 16 vCPUs (AMD EPYC).", "HSE06+SOC single point with band energies (11 atoms, 75 k-points, bands at 4 k-points): 3.3 min on 32 vCPUs (AMD EPYC).", "r²SCAN single point, 2 runs (11 atoms): 9 s (36 k-points) and 23 s (256 k-points) on 4 vCPUs (AMD EPYC).", "r²SCAN single point with band energies (11 atoms, 150 k-points, bands at 88 k-points): 17 s on 16 vCPUs (AMD EPYC).", "Together these used 2.2 vCPU-hours."]}}